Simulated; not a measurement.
{"formula": "Cr4GeS8", "space_group": "F-43m", "property": "lattice thermal conductivity", "of": {"temperature_K": 300}, "method": {"name": "the phonons' Boltzmann equation with three-phonon, four-phonon and isotope scattering but none by spins, and wave-like tunnelling between branches, on forces from r²SCAN", "program": "The DFT code, phono3py 4.13 and FourPhonon 1.3, with our own scripts for the force constants", "known_error": "In our test of r²SCAN near 300 K on 44 crystals that are bonded in three dimensions, it lay typically 13% above single crystals' measured values and 50% above polycrystals', and one in ten was off by a factor of 2. None of those was a metal or a magnet, or held hydrogen."}, "notes": ["The conductivity is a mean over directions, for the perfect lattice as it is at 0 K, whether or not that survives to this temperature.", "The strongest bonds set the cubic forces' share, which says little of a loosely held atom.", "The carriers' medians are weighted by the heat that each mode carries, and that of the free path needn't be the product of the other two. These medians follow whichever modes still carry the heat, so more scattering can raise them.", "Branches are counted from the lowest at each wavevector.", "The phonons' mesh has 729 wavevectors, and a listed mode's share of the heat is that of all its equivalent wavevectors together. The modes nearest Γ also stand for the longer waves that the mesh misses, so their shares, and those of the lowest frequencies, depend on the mesh.", "Tunnelling between branches is in the conductivity, and is left out of the shares of the heat and of the medians.", "The crystal is taken as perfectly ordered, and any mixing of its elements on one kind of site, as in a solid solution, would usually lower the conductivity, and greatly if their masses differ widely.", "An element's sites are numbered in the order in which the structure lists them.", "The heat capacity and the diffusivity too are the vibrations' alone.", "Wavevectors q are in the reciprocal axes of the conventional cell.", "The remaining notes are on the crystal's structure and ground state.", "r²SCAN can choose the wrong magnetic order, or give one to a crystal that really has none."], "caution": "Some of these results are doubtful; see the notes after them.", "structure": {"cell": {"a": 9.866}, "sites": [["Cr", "16e", 0.385, 0.385, 0.385], ["Ge", "4a", 0, 0, 0], ["S", "16e", 0.1333, 0.1333, 0.1333], ["S", "16e", 0.6201, 0.6201, 0.6201]], "relaxed_in": "r²SCAN", "starting_structure": "a calculated one, made by putting other elements into a structure from the Materials Project or the Crystallography Open Database and relaxing it with the learned potential PET-OMat"}, "values": {"conductivity_W_per_m_K": 13, "isotopically_pure_conductivity_W_per_m_K": 13, "conductivity_in_100_nm_grains_W_per_m_K": 6.0, "frequency_below_which_heat_is_carried_in_100_nm_grains_cm-1": {"50%": 77, "90%": 160}, "percent_of_heat_by_the_lowest_three_branches_in_100_nm_grains": 77, "lattice_thermal_diffusivity_mm2_per_s": 6.7, "isochoric_heat_capacity_MJ_per_m3_K": 1.97, "heat_carriers": {"median_free_path_nm": 130, "median_speed_km_per_s": 3.1, "median_lifetime_ps": 38, "percent_of_heat_capacity_that_carries_half_the_heat": 0.77}, "frequency_below_which_heat_is_carried_cm-1": {"50%": 58, "90%": 115}, "percent_of_heat_by_frequency_cm-1": {"0 to 40": 33, "40 to 60": 21, "60 to 80": 20, "80 to 100": 13, "100 to 120": 5, "120 to 140": 2, "140 to 160": 2, "over 160": 5}, "percent_of_heat_by_branch": {"1": 26, "2": 36, "3": 27, "4": 2, "5": 2, "6": 1, "7 to 39": 7}, "modes_that_carry_the_most_heat": [{"branch": 3, "at": "q = (1/9, 1/9, 1/9)", "equivalent_wavevectors": 8, "frequency_cm-1": 38, "speed_km_per_s": 5.7, "lifetime_ps": 86, "percent_of_heat": 7.4}, {"branch": 1, "at": "q = (1/9, 1/9, 1/9)", "equivalent_wavevectors": 8, "frequency_cm-1": 21, "speed_km_per_s": 3.1, "lifetime_ps": 210, "percent_of_heat": 5.4}, {"branch": 2, "at": "q = (1/9, 1/9, 1/9)", "equivalent_wavevectors": 8, "frequency_cm-1": 21, "speed_km_per_s": 3.1, "lifetime_ps": 210, "percent_of_heat": 5.4}, {"branch": 3, "at": "q = (1/3, 1/9, 1/9)", "equivalent_wavevectors": 24, "frequency_cm-1": 68, "speed_km_per_s": 5.1, "lifetime_ps": 28, "percent_of_heat": 4.1}, {"branch": 2, "at": "q = (2/9, 0, 0)", "equivalent_wavevectors": 6, "frequency_cm-1": 27, "speed_km_per_s": 3.5, "lifetime_ps": 150, "percent_of_heat": 3.4}, {"branch": 1, "at": "q = (2/9, 0, 0)", "equivalent_wavevectors": 6, "frequency_cm-1": 27, "speed_km_per_s": 3.5, "lifetime_ps": 150, "percent_of_heat": 3.4}, {"branch": 2, "at": "q = (1/3, 1/9, 1/9)", "equivalent_wavevectors": 24, "frequency_cm-1": 42, "speed_km_per_s": 3.1, "lifetime_ps": 61, "percent_of_heat": 3.3}, {"branch": 3, "at": "q = (2/9, 2/9, 0)", "equivalent_wavevectors": 12, "frequency_cm-1": 59, "speed_km_per_s": 5.2, "lifetime_ps": 39, "percent_of_heat": 3.2}], "heat_capacity_weighted_anharmonic_linewidth_percent_of_frequency": 0.56, "cubic_forces_at_classical_thermal_displacements_percent_of_harmonic": 16, "four_phonon_percent_of_heat_carrying_phonons_scattering": 3, "tunnelling_percent_of_conductivity": 1}, "ground_state": {"method": "r²SCAN", "program": "dft", "energy_above_hull_meV_per_atom": 19, "magnetic_order": "antiferromagnetic"}, "notes_on_the_results": {"notes": ["The force constants were fitted to the forces in 30 randomly displaced supercells, without the long-range forces of Born charges, which couldn't be calculated.", "The forces are those of the antiferromagnetic state that was calculated, at 0 K. Its spins then have less symmetry than the crystal, so the fit averages the force constants over their domains, and misses the harmonic forces by 6.9%. Heat that the spins carry is left out, and so is their scattering of phonons. That scattering would lower the lattice's part, above all where the spins are disordered. In our test at 300 K, MnF₂, MnO and MnTe, and NiO and Fe₂O₃ with a U, came out at 0.7 to 1.4 times their measured conductivities, but Cr₂O₃ at 3.4 times.", "The conductivity would be 3% higher without four-phonon scattering, and 1% lower in the relaxation-time approximation.", "Our own correction for the longest sound waves, which phono3py's mesh samples poorly, gives 14% of the conductivity.", "The grains' walls are taken to scatter every phonon. The conductivity in grains includes 0.17 W/(m K) of tunnelling, which was calculated again with the walls' scattering added to the modes' widths.", "By the fitted force constants, the lowest optical mode at Γ is 131 cm⁻¹, with 61% of its kinetic energy on Cr and 39% on S (34% on S2); and the lowest mode of the waves that double the cell, at L, is 73 cm⁻¹, moving the atoms mostly across the wavevector, with 48% of its kinetic energy on S (28% on S2 and 20% on S1) and 45% on Cr. A mode can be low because its atoms are heavy, so these shares needn't show which atom is held most loosely.", "A separate calculation of its harmonic spectrum, by frozen waves, found no imaginary mode at its own wavevectors.", "The remaining notes are on the crystal's structure and ground state.", "In its magnetic order, a distortion strains the crystal by up to 0.8% and shifts atoms by up to 0.04 Å, which is averaged out in the structure that is given.", "Without a U, the gap in r²SCAN of a compound with moments on an open d shell can be several times too narrow."]}, "run_times": {"this_property": ["Drawing of randomly displaced supercells: 2 s on 4 vCPUs (AMD EPYC).", "r²SCAN single point, 34 runs (spin-polarised): from 55 s (78 atoms, 12 k-points) to 4.4 min (130 atoms, 20 k-points) on 16 vCPUs (AMD EPYC), summing to 80 min.", "PBEsol+U single point, 6 runs (26 atoms, 36 k-points, spin-polarised): 22 to 57 s each on 4 vCPUs, summing to 4.4 min.", "PBEsol+U single point, 2 runs (26 atoms, spin-polarised): 14 s (96 k-points) and 16 s (128 k-points) on 16 vCPUs (AMD EPYC).", "PBEsol+U search for the lowest filling of the orbitals (26 atoms, 8 k-points, spin-polarised, light settings): 13 s on 4 vCPUs (AMD EPYC).", "PBEsol+U relaxation (26 atoms, 36 k-points, spin-polarised, 6 steps): 18 s on 16 vCPUs (AMD EPYC).", "PBEsol+U single point with band energies, 2 runs (26 atoms, 96 k-points, spin-polarised): 13 s (bands at 6 k-points) and 28 s (bands at 40 k-points) on 16 vCPUs (AMD EPYC).", "phono3py and FourPhonon, phonon Boltzmann transport with three-phonon scattering and randomly sampled four-phonon processes, after a fit of force constants to given forces (13 atoms, 729 three-phonon q-points): 97 s on 16 vCPUs (AMD EPYC).", "Together these used 23 vCPU-hours."]}}